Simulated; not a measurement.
{"formula": "Ga3O3(PO4)", "space_group": "R3m", "property": "infrared spectrum", "method": {"name": "r²SCAN, from the harmonic vibrations at Γ and the Born charges", "program": "dft", "known_error": "In our tests of r²SCAN on 200 measured infrared and Raman lines of 41 crystals, half of the frequencies were within 1.6% and nine in ten within 7%, soft ones worst, but no intensity was compared with a measurement."}, "notes": ["By symmetry, the optical modes are 7A1 + 10E, seen in both Raman and infrared spectra; and 3A2, seen in neither.", "The lines are at their harmonic, transverse frequencies. Stability away from Γ wasn't calculated. Intensities are areas, averaged over directions and for a mole of the formula as it's written. A relative one has the largest as 100, and is null where symmetry forbids the line. Brackets give the direction of the field that is absorbed. Only the main shares of the kinetic energy are given. A line with no motion named may still stretch bonds.", "The remaining notes are on the crystal's structure and ground state.", "The gap in r²SCAN is typically 20 to 30% too narrow, by our tests."], "values": {"infrared_active_lines": 17, "strongest_line_cm-1": 1136, "its_intensity_km_per_mol": 2136, "total_intensity_km_per_mol": 8010, "highest_polar_longitudinal_frequency_cm-1": 1207, "lines": [{"frequency_cm-1": 69, "symmetry": "A2", "relative_intensity": null, "raman_active": false, "kinetic_energy": "O 76%, Ga 24%", "motion": "turns PO₄ groups"}, {"frequency_cm-1": 143, "symmetry": "E (⊥ c)", "relative_intensity": 6, "raman_active": true, "kinetic_energy": "O 60%, Ga 28%"}, {"frequency_cm-1": 174, "symmetry": "E (⊥ c)", "relative_intensity": 3, "raman_active": true, "kinetic_energy": "Ga 74%, O 26%"}, {"frequency_cm-1": 216, "symmetry": "A2", "relative_intensity": null, "raman_active": false, "kinetic_energy": "Ga 71%, O 29%"}, {"frequency_cm-1": 230, "symmetry": "A1 (∥ c)", "relative_intensity": 0, "raman_active": true, "kinetic_energy": "Ga 78%"}, {"frequency_cm-1": 253, "symmetry": "E (⊥ c)", "relative_intensity": 35, "raman_active": true, "kinetic_energy": "O 74%, Ga 26%"}, {"frequency_cm-1": 328, "symmetry": "A1 (∥ c)", "relative_intensity": 32, "raman_active": true, "kinetic_energy": "O 73%, Ga 27%"}, {"frequency_cm-1": 345, "symmetry": "E (⊥ c)", "relative_intensity": 19, "raman_active": true, "kinetic_energy": "O 77%, Ga 18%", "motion": "stretches Ga–O"}, {"frequency_cm-1": 352, "symmetry": "E (⊥ c)", "relative_intensity": 2, "raman_active": true, "kinetic_energy": "Ga 76%, O 21%"}, {"frequency_cm-1": 365, "symmetry": "A1 (∥ c)", "relative_intensity": 4, "raman_active": true, "kinetic_energy": "O 69%, Ga 21%"}, {"frequency_cm-1": 404, "symmetry": "E (⊥ c)", "relative_intensity": 0, "raman_active": true, "kinetic_energy": "O 97%", "motion": "bends PO₄ groups"}, {"frequency_cm-1": 548, "symmetry": "A1 (∥ c)", "relative_intensity": 0, "raman_active": true, "kinetic_energy": "O 65%, P 32%", "motion": "bends PO₄ groups"}, {"frequency_cm-1": 592, "symmetry": "E (⊥ c)", "relative_intensity": 17, "raman_active": true, "kinetic_energy": "O 85%", "motion": "stretches Ga–O"}, {"frequency_cm-1": 602, "symmetry": "A2", "relative_intensity": null, "raman_active": false, "kinetic_energy": "O 95%", "motion": "stretches Ga–O"}, {"frequency_cm-1": 606, "symmetry": "E (⊥ c)", "relative_intensity": 62, "raman_active": true, "kinetic_energy": "O 68%, P 24%", "motion": "stretches Ga–O"}, {"frequency_cm-1": 678, "symmetry": "A1 (∥ c)", "relative_intensity": 51, "raman_active": true, "kinetic_energy": "O 83%", "motion": "stretches Ga–O"}, {"frequency_cm-1": 698, "symmetry": "E (⊥ c)", "relative_intensity": 2, "raman_active": true, "kinetic_energy": "O 95%", "motion": "stretches Ga–O"}, {"frequency_cm-1": 945, "symmetry": "A1 (∥ c)", "relative_intensity": 25, "raman_active": true, "kinetic_energy": "O 71%, P 28%", "motion": "stretches P–O antisymmetrically"}, {"frequency_cm-1": 1084, "symmetry": "A1 (∥ c)", "relative_intensity": 16, "raman_active": true, "kinetic_energy": "O 95%", "motion": "stretches P–O"}, {"frequency_cm-1": 1136, "symmetry": "E (⊥ c)", "relative_intensity": 100, "raman_active": true, "kinetic_energy": "O 65%, P 35%", "motion": "stretches P–O antisymmetrically"}]}, "structure": {"cell": {"a": 7.904, "c": 6.739}, "sites": [["Ga", "9b", 0.1299, 0.8701, 0], ["P", "3a", 0, 0, 0.5894], ["O", "3a", 0, 0, 0.8238], ["O", "9b", 0.207, 0.793, 0.772], ["O", "9b", 0.2265, 0.7735, 0.1965]], "relaxed_in": "r²SCAN", "starting_structure": "a measured one from the Crystallography Open Database"}, "ground_state": {"method": "r²SCAN", "program": "dft", "energy_above_hull_meV_per_atom": 0, "magnetic_order": "none"}, "notes_on_the_results": {"notes": ["The Born charges, as means over directions and each element's atoms, are 3.15 for Ga, 3.91 for P and −1.91 for O."]}, "run_times": {"this_property": ["r²SCAN DFPT Γ-point phonons, permittivity and Born charges with their ground state (11 atoms, 100 k-points, 100-point k-mesh for the density and further k-points of its own for the field's response): 19 s on 16 vCPUs (AMD EPYC)."]}}